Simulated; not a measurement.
{"material": "amorphous SiO₂/largely crystalline HfO₂ with an oxide layer of 50% In and 50% Nd", "family": "dipole layers between amorphous silica and largely crystalline hafnia", "design": {"dopant": "Nd", "codopant": "In", "share": 50}, "added_cations_1e14_per_cm2": {"In": 3.63, "Nd": 3.63}, "method": "Learned potentials made this structure. NEP89 quenched the two films, and PET-MAD relaxed them, and then, with every mass set to 25 u, melted the middle of the stack at 5000 K, held it at 3200 K for 4.5 ps, cooled it to 1400 K in 9 ps and then to 100 K, and relaxed it. r²SCAN in our DFT code at 500 eV (PAW, Γ point, dipole correction) then relaxed it for up to 12 steps, towards 0.12 eV/Å. Atoms tagged 0 stayed where the potentials put them, and those tagged 2 moved as one body. The undoped stacks' and crystalline oxides' values were calculated beforehand in our DFT code, with the same PAW files. A threshold shift is the vacuum step of a blank, which is the same stack with a layer of HfO₂, less this stack's. The learned potential is poor for open 4f shells, so it melted La in place of Nd, and only the DFT relaxation tells the two apart. There Nd is trivalent, with its 4f electrons held in the core, so their levels are left out of the gap.", "check_against_measurements": "This method missed its check: for six elements, differences between mean shifts were 0.32 V off, where 0.25 was allowed and predicting no change gives 0.44. That supports a large change's direction, and not its size. The other quantities are unchecked. No measured shift was compared for In. No measured shift was compared for Nd.", "limits": "There is no silicon channel, gate metal or fixed charge, and the layer was put at the interface by hand. The potentials have no explicit long-range electrostatics. PET-MAD's energies favour large dipoles more than r²SCAN's do, so it probably exaggerates differences between layers. The slab's free faces can set its gap. The melt's height is fixed by an assumed volume for each oxide, which the added thickness mostly repeats.", "note": "This is one small glass. Its step scatters from glass to glass by 0.6 to 1.2 V, depending on the layer, so only the mean of many is a prediction. A state's shares are as our DFT code divides it among the atoms, and another division would give other shares.", "caution": "Some of these results are doubtful; see the notes after them.", "zero_of_the_shifts": "The blank only adds HfO₂ to HfO₂, which should shift nothing, yet its vacuum step lies 0.26 ± 0.05 V from that of the stack with no layer, for an unknown cause. So the zero of these shifts is unsure by about that much, and those from the blank were mostly more negative than the measured ones.", "threshold_shift_of_all_cells_V": {"mean": -0.443, "standard_error": 0.072, "cells": 127, "mean_from_the_stack_with_no_layer": -0.181}, "r2SCAN": {"vacuum_step_hafnia_less_silica_eV": -2.308, "slab_gap_eV": 3.245, "highest_filled_state_shares": {"O": 0.94, "Si": 0.03, "Hf": 0.0, "In": 0.0, "Nd": 0.02}, "lowest_empty_state_shares": {"O": 0.55, "Si": 0.03, "Hf": 0.1, "In": 0.29, "Nd": 0.04}, "threshold_shift_V": 0.682, "largest_force_left_eV_per_angstrom": 0.111, "dopants": {"In": {"effective_coordination_number": 4.79, "oxygen_bond_angstrom": 2.135, "share_of_its_oxygens_on_Si": 0.62, "share_of_its_oxygens_on_Hf": 0.25}, "Nd": {"effective_coordination_number": 5.29, "oxygen_bond_angstrom": 2.397, "share_of_its_oxygens_on_Si": 0.5, "share_of_its_oxygens_on_Hf": 0.5}}, "Si_O_Si_bridges": 40, "oxygens_on_one_Si": 16, "O_O_bonds": 0}, "structure_from_the_learned_potentials": {"cell_angstrom": [10.5, 10.5, 29.0], "elements": "O Si O O O O O O O O O O O Si Si Si O O Si Si O O O O Si Si O Si Si O Si O Si O O O O Si O Si Si O O O Si O O O O O Si O O O O O O O Si O Si O Si O O Si Si Si Si O O O O Hf O O O Hf O O O Hf O O Hf O O Hf Hf O O Hf O O O O Hf O O O O Hf Hf O Hf O Hf Hf O Hf O O O Hf O O Hf O O Hf O O O Hf Hf O Hf O O O O Hf Hf O O Hf O O O O O Hf O O O In O O O O In O O Nd Nd Nd In O O In Nd O O O", "tags": "10011000111011110011001000001110011011000111110101101001111000011100110012112122211122112221111112212122222121121222112122112111221221122111222111111111111111111111", "positions_angstrom": [[5.74, 8.384, 12.092], [8.002, 7.991, 5.983], [7.133, 3.147, 7.354], [7.833, 6.585, 9.529], [1.954, 0.843, 12.283], [8.863, 3.274, 5.446], [6.727, 7.056, 5.596], [1.797, 2.548, 8.433], [0.284, 2.483, 13.464], [4.7, 4.698, 13.523], [2.49, 3.312, 12.372], [3.029, 1.208, 6.519], [8.423, 8.684, 13.195], [4.831, 8.976, 13.262], [0.372, 3.306, 14.87], [1.239, 2.307, 12.136], [7.755, 9.486, 5.322], [6.931, 1.698, 5.097], [3.747, 7.383, 15.35], [1.77, 9.755, 12.694], [6.109, 5.636, 7.729], [7.339, 0.576, 7.458], [0.308, 0.337, 9.423], [2.779, 5.827, 8.335], [5.842, 5.8, 6.142], [6.678, 1.872, 8.224], [9.803, 2.257, 7.902], [6.895, 0.259, 5.899], [4.672, 9.055, 9.424], [0.487, 2.543, 10.685], [9.158, 5.706, 14.643], [10.271, 7.116, 8.114], [10.006, 3.238, 6.584], [1.02, 9.081, 11.407], [7.063, 0.365, 12.06], [5.298, 10.439, 5.901], [3.892, 6.055, 16.28], [6.054, 0.991, 10.97], [10.113, 4.796, 7.029], [2.876, 5.554, 6.735], [8.895, 7.682, 8.773], [5.134, 2.094, 11.628], [6.962, 1.748, 9.8], [5.137, 10.292, 10.346], [10.31, 9.818, 10.606], [1.623, 4.381, 14.749], [8.03, 8.326, 7.568], [5.915, 8.121, 8.969], [1.516, 6.285, 6.15], [3.249, 9.118, 12.847], [8.348, 10.308, 12.847], [4.183, 9.732, 8.067], [9.286, 5.928, 13.061], [0.881, 2.665, 5.934], [4.234, 6.1, 6.012], [9.322, 8.712, 9.937], [2.575, 5.867, 11.046], [4.976, 7.667, 14.342], [3.421, 6.376, 9.81], [3.01, 3.944, 6.542], [10.464, 6.344, 6.69], [6.355, 4.455, 5.327], [4.367, 0.51, 7.105], [8.469, 0.386, 14.361], [9.548, 0.149, 11.775], [6.23, 6.548, 9.054], [2.219, 2.569, 6.853], [7.271, 3.165, 5.741], [0.436, 1.944, 9.135], [3.498, 8.018, 9.846], [9.401, 7.14, 5.684], [5.075, 1.674, 8.007], [7.354, 7.169, 20.211], [9.158, 10.052, 23.475], [5.676, 7.121, 18.192], [7.598, 9.909, 19.588], [5.658, 8.588, 22.081], [9.144, 5.796, 19.736], [2.158, 0.811, 21.895], [2.159, 3.337, 22.083], [7.408, 0.846, 23.85], [7.301, 8.358, 18.276], [9.222, 4.364, 18.148], [0.141, 9.43, 16.764], [7.407, 7.47, 22.371], [3.906, 6.096, 23.842], [7.787, 9.069, 16.518], [3.894, 3.16, 18.614], [2.158, 10.054, 23.476], [3.909, 8.904, 23.902], [9.156, 0.806, 21.892], [5.704, 0.508, 19.747], [7.391, 1.92, 20.211], [2.422, 6.961, 14.462], [0.64, 2.42, 16.22], [0.42, 4.622, 19.912], [7.47, 3.161, 18.357], [3.908, 0.846, 23.846], [2.158, 8.587, 22.084], [5.558, 4.349, 18.151], [5.659, 6.063, 21.89], [2.096, 5.746, 19.746], [3.908, 2.221, 22.376], [9.158, 3.332, 22.086], [5.658, 4.805, 23.472], [7.405, 3.656, 23.901], [3.906, 7.472, 22.373], [0.378, 3.115, 18.369], [7.407, 8.904, 23.898], [3.979, 8.472, 18.434], [3.972, 9.905, 20.001], [0.409, 3.653, 23.901], [7.401, 4.676, 19.861], [5.659, 10.055, 23.475], [9.16, 8.583, 22.083], [0.405, 6.094, 23.851], [9.15, 0.681, 19.852], [3.821, 7.184, 20.084], [9.161, 6.056, 21.89], [2.189, 0.501, 19.808], [2.152, 6.06, 21.892], [3.909, 3.655, 23.901], [0.464, 1.956, 20.165], [0.434, 8.399, 18.468], [0.408, 7.466, 22.376], [1.852, 6.962, 18.039], [5.668, 5.782, 19.74], [5.203, 10.296, 14.103], [0.409, 8.903, 23.903], [7.407, 6.097, 23.842], [5.586, 9.674, 18.093], [2.158, 4.804, 23.474], [7.407, 2.219, 22.376], [2.222, 9.578, 18.308], [2.135, 4.324, 18.009], [0.408, 2.218, 22.375], [5.658, 3.338, 22.081], [7.18, 2.892, 16.441], [3.845, 4.631, 19.996], [0.245, 9.921, 19.797], [5.661, 0.812, 21.894], [9.158, 4.803, 23.475], [0.406, 0.844, 23.847], [0.469, 7.169, 20.242], [7.554, 5.954, 14.914], [1.615, 5.868, 16.194], [2.277, 1.744, 18.218], [3.523, 8.668, 16.331], [5.062, 5.923, 10.013], [10.12, 6.747, 15.532], [4.267, 2.585, 13.331], [9.546, 4.19, 15.124], [9.164, 1.811, 18.24], [7.2, 6.743, 12.555], [6.448, 0.668, 15.816], [1.942, 0.206, 16.091], [9.438, 8.904, 15.119], [0.986, 9.706, 14.13], [9.156, 7.346, 18.351], [2.777, 5.368, 12.998], [5.738, 4.604, 15.632], [4.56, 2.298, 15.336], [3.878, 1.937, 20.252], [5.552, 1.829, 18.286]]}, "structure_after_r2SCAN": {"cell_angstrom": [10.5, 10.5, 29.0], "elements": "O Si O O O O O O O O O O O Si Si Si O O Si Si O O O O Si Si O Si Si O Si O Si O O O O Si O Si Si O O O Si O O O O O Si O O O O O O O Si O Si O Si O O Si Si Si Si O O O O Hf O O O Hf O O O Hf O O Hf O O Hf Hf O O Hf O O O O Hf O O O O Hf Hf O Hf O Hf Hf O Hf O O O Hf O O Hf O O Hf O O O Hf Hf O Hf O O O O Hf Hf O O Hf O O O O O Hf O O O In O O O O In O O Nd Nd Nd In O O In Nd O O O", "tags": "10011000111011110011001000001110011011000111110101101001111000011100110012112122211122112221111112212122222121121222112122112111221221122111222111111111111111111111", "positions_angstrom": [[5.614, 8.437, 11.874], [8.002, 7.991, 5.983], [7.133, 3.147, 7.354], [7.821, 6.592, 9.53], [1.857, 0.793, 12.153], [8.863, 3.274, 5.446], [6.727, 7.056, 5.596], [1.797, 2.548, 8.433], [0.106, 2.403, 13.257], [4.578, 4.647, 13.348], [2.382, 3.234, 12.236], [3.029, 1.208, 6.519], [8.246, 8.653, 12.964], [4.726, 9.014, 13.058], [0.165, 3.255, 14.624], [1.126, 2.245, 11.996], [7.755, 9.486, 5.322], [6.931, 1.698, 5.097], [3.569, 7.364, 15.034], [1.66, 9.701, 12.54], [6.109, 5.636, 7.729], [7.339, 0.576, 7.458], [0.323, 0.318, 9.344], [2.779, 5.827, 8.335], [5.842, 5.8, 6.142], [6.678, 1.872, 8.224], [9.803, 2.257, 7.902], [6.895, 0.259, 5.899], [4.673, 9.078, 9.433], [0.364, 2.537, 10.589], [8.954, 5.656, 14.348], [10.271, 7.116, 8.114], [10.006, 3.238, 6.584], [0.941, 9.021, 11.26], [6.984, 0.428, 11.991], [5.298, 10.439, 5.901], [3.717, 6.055, 15.99], [5.999, 1.07, 10.903], [10.113, 4.796, 7.029], [2.876, 5.554, 6.735], [8.895, 7.682, 8.773], [5.114, 2.218, 11.536], [6.977, 1.797, 9.788], [5.072, 10.384, 10.298], [10.256, 9.828, 10.506], [1.426, 4.312, 14.514], [8.03, 8.326, 7.568], [5.917, 8.146, 8.966], [1.516, 6.285, 6.15], [3.14, 9.102, 12.703], [8.259, 10.292, 12.696], [4.183, 9.732, 8.067], [9.046, 5.882, 12.775], [0.881, 2.665, 5.934], [4.234, 6.1, 6.012], [9.222, 8.767, 9.887], [2.503, 5.869, 10.934], [4.864, 7.689, 14.122], [3.417, 6.4, 9.769], [3.01, 3.944, 6.542], [10.464, 6.344, 6.69], [6.355, 4.455, 5.327], [4.367, 0.51, 7.105], [8.367, 0.33, 14.226], [9.492, 0.155, 11.676], [6.229, 6.574, 9.032], [2.219, 2.569, 6.853], [7.271, 3.165, 5.741], [0.424, 1.925, 9.073], [3.494, 8.035, 9.829], [9.401, 7.14, 5.684], [5.075, 1.674, 8.007], [7.111, 7.057, 19.835], [8.913, 9.914, 23.083], [5.446, 7.013, 17.826], [7.365, 9.808, 19.202], [5.413, 8.45, 21.69], [8.905, 5.696, 19.354], [1.913, 0.673, 21.503], [1.914, 3.199, 21.691], [7.164, 0.708, 23.459], [7.055, 8.255, 17.907], [8.99, 4.285, 17.789], [-0.143, 9.401, 16.508], [7.162, 7.332, 21.979], [3.662, 5.958, 23.45], [7.517, 9.002, 16.173], [3.674, 3.027, 18.168], [1.914, 9.916, 23.084], [3.664, 8.766, 23.51], [8.911, 0.668, 21.5], [5.466, 0.393, 19.363], [7.157, 1.805, 19.844], [2.258, 6.919, 14.149], [0.396, 2.338, 15.95], [0.183, 4.514, 19.552], [7.242, 3.071, 18.006], [3.664, 0.708, 23.454], [1.914, 8.449, 21.692], [5.337, 4.25, 17.779], [5.414, 5.925, 21.498], [1.872, 5.61, 19.367], [3.663, 2.083, 21.984], [8.913, 3.194, 21.694], [5.413, 4.667, 23.08], [7.16, 3.518, 23.509], [3.662, 7.334, 21.981], [0.129, 3.023, 18.012], [7.162, 8.766, 23.506], [3.742, 8.362, 18.066], [3.741, 9.776, 19.634], [0.164, 3.515, 23.509], [7.163, 4.575, 19.498], [5.414, 9.917, 23.083], [8.915, 8.445, 21.691], [0.16, 5.956, 23.459], [8.913, 0.567, 19.466], [3.584, 7.051, 19.711], [8.917, 5.918, 21.498], [1.963, 0.393, 19.434], [1.908, 5.922, 21.5], [3.664, 3.517, 23.509], [0.224, 1.842, 19.781], [0.194, 8.296, 18.145], [0.163, 7.328, 21.984], [1.636, 6.885, 17.7], [5.418, 5.665, 19.357], [5.061, 10.363, 13.876], [0.164, 8.765, 23.511], [7.163, 5.959, 23.451], [5.342, 9.571, 17.721], [1.913, 4.666, 23.082], [7.162, 2.081, 21.985], [1.974, 9.463, 17.98], [1.896, 4.226, 17.649], [0.164, 2.08, 21.983], [5.413, 3.2, 21.689], [7.0, 2.864, 16.083], [3.613, 4.486, 19.589], [0.002, 9.81, 19.461], [5.416, 0.674, 21.502], [8.913, 4.665, 23.083], [0.161, 0.706, 23.455], [0.222, 7.044, 19.87], [7.356, 5.918, 14.673], [1.424, 5.844, 15.867], [2.057, 1.624, 17.841], [3.26, 8.65, 15.992], [5.069, 5.961, 10.023], [9.933, 6.692, 15.224], [4.125, 2.493, 13.221], [9.348, 4.151, 14.841], [8.912, 1.715, 17.868], [6.943, 6.701, 12.391], [6.338, 0.644, 15.567], [1.665, 0.122, 15.849], [9.222, 8.799, 14.869], [0.832, 9.629, 13.937], [8.913, 7.257, 17.982], [2.646, 5.268, 12.818], [5.559, 4.595, 15.39], [4.333, 2.325, 15.256], [3.663, 1.813, 19.84], [5.379, 1.712, 17.894]]}, "notes_on_the_results": {"known_limit": "Where our DFT code holds a lanthanide's 4f shell in the core, it uses pslibrary's PAW files with an added f projector. That projector was set by agreement with VASP, so a repeat in VASP isn't wholly independent. "}, "run_times": ["melt and quench of 2 cells with the learned potential PET-MAD, 64 runs (164 atoms): 2,757 to 4,960 s each on 4 vCPUs (AMD EPYC, Intel Xeon).", "r²SCAN relaxation in our DFT code, 127 runs (164 atoms): 118 to 1,465 s each on 16 vCPUs (AMD EPYC, Intel Xeon).", "HSE06 single point in our DFT code, 4 runs (164 atoms): 840 to 1,235 s each on 16 vCPUs (Intel Xeon)."]}